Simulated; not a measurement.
{"formula": "CaWO4", "space_group": "I4_1/a", "property": "the cohesive energy, and the share of it that comes from correlation", "method": {"name": "AFQMC on cohesion, starting from the crystal as relaxed in r²SCAN", "program": "Our DFT code; VASP 6.6.1", "as_run": ["Our DFT code calculated the energy by auxiliary-field quantum Monte Carlo (AFQMC) for the structure that r²SCAN relaxed, in a supercell of 12 atoms at one k-point, with a basis made from PBEsol's orbitals. VASP carried it to the infinite crystal by the random-phase approximation (RPA) on Hartree–Fock orbitals."], "by_quantity": ["cohesive energy: AFQMC"], "in_general": "Auxiliary-field quantum Monte Carlo (AFQMC), without a constraint, in a supercell of up to 168 electrons, carried to the infinite crystal by Hartree–Fock and the random-phase approximation (RPA). It leaves out vibrations and spin–orbit coupling. Our DFT code does the random walk, with harder atomic datasets than a ground state's, at their own cutoff. VASP gives Hartree–Fock and the RPA. Our own scripts choose the supercells, extrapolate in the basis and the k-mesh, and add the parts.", "caveats": ["The error is judged from tests against measurements, the walk's noise and the supercell's shape."]}, "notes": ["Our DFT code calculated the energy by auxiliary-field quantum Monte Carlo (AFQMC) for the structure that r²SCAN relaxed, in a supercell of 12 atoms at one k-point, with a basis made from PBEsol's orbitals. VASP carried it to the infinite crystal by the random-phase approximation (RPA) on Hartree–Fock orbitals.", "All of these leave out spin–orbit coupling, which lowers a free atom of W. That would make a measured cohesive energy lower by up to 0.06 eV per atom, which the error doesn't include.", "The error is judged from tests against measurements, the walk's noise and the supercell's shape. Much of it cancels between two forms of one formula, whose corrections have differed by about 0.02 eV per atom in our runs. The walk had 247 orbitals, and was carried to a complete basis by walking with more for each electron in the same cell. The last part of that way is by a rule that we fitted on smaller crystals and free atoms. It adds 0.53 eV per atom to the crystal's energy, which the free atoms' calculated part largely cancels."], "caution": "Some of these results are doubtful; see the notes after them.", "values": {"cohesive_energy_by_AFQMC_in_eV_per_atom": 6.42, "correction_by_AFQMC_to_the_cohesive_energy_in_eV_per_atom": -0.02, "share_of_the_cohesive_energy_that_comes_from_correlation_in_%": 43}, "structure": {"origin_choice": 2, "cell": {"a": 5.241, "c": 11.345}, "sites": [["Ca", "4a", 0, 0.25, 0.125], ["W", "4b", 0, 0.25, 0.625], ["O", "16f", 0.1539, 0.0086, 0.7109]], "relaxed_in": "r²SCAN", "starting_structure": "a measured one from the Crystallography Open Database"}, "notes_on_the_results": {"notes": ["Cohesive energy by AFQMC: 6.42 ± 0.10 eV per atom, from free atoms that are calculated in the same way, without zero-point motion.", "r²SCAN itself gives 6.44 eV per atom, so the correction by AFQMC is −0.02 ± 0.10.", "That correction is no more than its error, so it doesn't settle whether the two methods disagree.", "On the same structure, Hartree–Fock gives 3.68 eV per atom, and with the RPA's correlation on its orbitals it gives 5.76. The walk adds 0.66 to that, since the RPA overstates the free atoms' correlation more than the crystal's. So correlation gives 43 ± 1% of the cohesive energy."], "on_the_method": {"uncertainty_of_the_calculation": {"cohesive energy": "0.1 eV per atom"}}}, "run_times": {"this_calculation": ["Our DFT code, PBEsol ground state (12 atoms, 3×3×3 k-mesh): 5 s on 4 vCPUs (Intel Xeon).", "Our DFT code, free-projection AFQMC energy with its PBEsol orbitals (12 atoms, 1 k-point, 76 correlated electrons, 247 orbitals, statistical error of 1.6 meV per atom): 27 min on 32 vCPUs (Intel Xeon).", "Our DFT code, free-projection AFQMC energy with its PBEsol orbitals (12 atoms, 1 k-point, 76 correlated electrons, 456 orbitals, statistical error of 1.5 meV per atom): 90 min on 60 vCPUs (AMD EPYC)."]}}